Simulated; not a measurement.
{"formula": "C8H14N2O5", "space_group": "Cc", "property": "spin–orbit splittings at the band edges", "method": {"name": "r²SCAN with spin–orbit coupling", "program": "dft", "known_error": "In our tests on 11 semiconductors with no atom heavier than tellurium, r²SCAN's split-off energies were typically 5% under the measured ones (in Carrier and Wei, arXiv:cond-mat/0403409), while its gaps are usually too narrow, and its spin splittings have had only one test against measurement (Sakano et al., arXiv:1205.3005)."}, "notes": ["The bands, and so the gap, were made self-consistent with spin–orbit coupling, with no atom moved.", "Coordinates of k are in the reciprocal axes of the conventional cell.", "The remaining notes are on the crystal's structure and ground state.", "In a crystal of molecules, the gap in r²SCAN+rVV10 was typically 35 to 45% narrower than by G₀W₀ in our tests."], "structure": {"cell": {"a": 5.2, "b": 18.807, "c": 9.926, "beta": 95.4}, "sites": [["C", "4a", 0, 0.0523, 0], ["C", "4a", 0.0424, 0.253, 0.7193], ["C", "4a", 0.1949, 0.0887, 0.9215], ["C", "4a", 0.2131, 0.3296, 0.2068], ["C", "4a", 0.2469, 0.4094, 0.8455], ["C", "4a", 0.2575, 0.443, 0.7091], ["C", "4a", 0.4032, 0.2437, 0.3496], ["C", "4a", 0.4778, 0.4129, 0.6364], ["H", "4a", 0.0379, 0.2539, 0.9404], ["H", "4a", 0.0587, 0.305, 0.6731], ["H", "4a", 0.059, -0.0036, 0.0117], ["H", "4a", 0.0616, 0.4079, 1.0034], ["H", "4a", 0.0704, 0.4347, 0.6509], ["H", "4a", 0.158, 0.0808, 0.2011], ["H", "4a", 0.1022, 0.3203, 0.3978], ["H", "4a", 0.2349, 0.2293, 0.7381], ["H", "4a", 0.2765, 0.5005, 0.7231], ["H", "4a", 0.2834, 0.196, 0.3519], ["H", "4a", 0.3357, 0.091, 0.7495], ["H", "4a", 0.3147, 0.448, 0.438], ["H", "4a", 0.4143, 0.3139, 0.0433], ["H", "4a", 0.4516, 0.3555, 0.6221], ["O", "4a", 0.0596, 0.3778, 0.161], ["O", "4a", 0.0524, 0.4314, 0.9121], ["O", "4a", 0.1917, 0.0676, 0.7943], ["O", "4a", 0.345, 0.1337, 0.972], ["O", "4a", 0.4052, 0.3654, 0.8912], ["N", "4a", 0.2417, 0.3074, 0.3364], ["N", "4a", 0.3708, 0.2926, 0.1328]], "relaxed_in": "r²SCAN+rVV10", "starting_structure": "a measured one from the Crystallography Open Database"}, "values": {"r²SCAN_gap_without_the_coupling_eV": 4.65, "r²SCAN_gap_with_the_coupling_eV": 4.65, "valence_top_at": "Γ", "conduction_bottom_at": "near k = (0.26, 0.97, 0.19)", "valence_spin_splitting_meV": 0, "valence_spin_splitting_coefficient_α_eV_Å": "under 0.05", "conduction_spin_splitting_meV": 0}, "ground_state": {"method": "r²SCAN+rVV10", "program": "dft", "energy_above_hull_meV_per_atom": 119, "magnetic_order": "none"}, "notes_on_the_results": {"notes": ["Without the coupling, neither edge is a threefold level that lies clear of the other bands, so no split-off energy is given.", "Spins at the valence edge: the band's two branches lie within 1 meV of each other. Near Γ they have no splitting that is linear in k, or one with a coefficient under 0.05 eV Å.", "Spins at the conduction edge: the band's two branches lie within 1 meV of each other. The edge is a valley away from the k-points at which time reversal makes them meet, so it has no linear coefficient.", "The remaining notes are on the crystal's structure and ground state.", "Its volume ends 6% smaller than in the measured structure from which it began. The calculation leaves out thermal and zero-point expansion."]}, "run_times": {"this_property": ["r²SCAN single point, 2 runs (58 atoms): 10 s (20 k-points) and 16 s (80 k-points) on 16 vCPUs (AMD EPYC).", "r²SCAN single point with band energies, 2 runs (58 atoms, 20 k-points): 13 s (bands at 21 k-points) and 26 s (bands at 45 k-points) on 16 vCPUs (AMD EPYC).", "r²SCAN+SOC single point with band energies (58 atoms, 20 k-points, with a search for the band edges over many further k-points): 87 s on 16 vCPUs (AMD EPYC).", "Together these used 41 vCPU-minutes."]}}